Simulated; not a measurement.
{"fragment": "SiI3OCH(CH2N(CH3)2)(CH3)", "formula": "SiC5H12NOI3", "face": "NiSi(010)", "about": "Part of a network of reactions for the thermal atomic layer deposition of NiSi on itself. The slab was cut from the crystal at rev-vdW-DF2's lattice (a = 5.156, b = 3.364, c = 5.600 Å), and is 6.7 Å thick, with its lowest 40% of atoms held and Ni and Si outermost. In rev-vdW-DF2 its surface energy is 16% above that of the lowest face that was tried, (111), at chemical potentials midway between those of the film's equilibria with its two neighbouring solids. In rev-vdW-DF2's tests of this slab with Cl, CO and an adatom, a finer k-mesh than the energies' moved an energy of adsorption by up to 0.01 eV (0.9%), a wider cell (where the site was the same) by 0.05 eV (3.9%), and more held layers by 0.03 eV (2.3%), where the percentages are of those energies' mean size. Large adsorbates in the wide cell also shift the top atoms sideways, by up to 0.5 Å, which those tests don't cover. ", "method": "Plane-wave PAW DFT. rev-vdW-DF2 made the structures and vibrations, from starts that learned potentials proposed, and r²SCAN+rVV10, optB88-vdW and RPBE are single points on those structures. optB88-vdW is close kin to rev-vdW-DF2, so their agreement shows little, and RPBE has no dispersion, so it binds large fragments too weakly. A star marks what is adsorbed. Each fragment is alone in its cell on a clean face, where a film that grows is crowded and rough. Energies are electronic, with no zero-point energy unless they say so. The slab is Ni60Si60, with its lowest 48 atoms held, in a cell of 1.73 nm² by 25 Å, with a dipole correction. Its k-mesh is 2×2 shifted for structures and 3×3 shifted for energies, which are extrapolated from a Gaussian smearing of 0.2 eV. Each energy had a search for lower electronic states. rev-vdW-DF2's also tested for a magnet, and the other methods have spin only where it found one. Free molecules and solids were relaxed in rev-vdW-DF2 too, in cells and meshes of their own, and each method has one cutoff for them and the slab. Atoms count as bonded within 1.22 times the sum of their covalent radii plus 0.1 Å, and hollows of different stacking aren't told apart. Wavenumbers are with the slab held still, so by the reduced mass the stretch of a bond to one of its atoms is too low, by up to about half where that atom is much the lighter.", "search": "The learned potential PET-MAD relaxed 112 starts, which were made by bringing the free molecule down onto the face, so a form that lies behind a barrier isn't among them. It then tried 96 changes to the lowest. Another learned potential relaxed 144 more starts. DFT relaxed 4 of the proposed structures.", "known_errors": ["Against 9 binding energies of H, O and small molecules on Ru, Rh and Ir, derived from measurements, the mean absolute error was 0.33 eV (29% of the mean size) in rev-vdW-DF2, 0.49 (43%) in r²SCAN+rVV10, 0.33 (29%) in optB88-vdW and 0.29 (25%) in RPBE. In rev-vdW-DF2, all of them were too strong. RPBE's error is mostly that of NH₃ and two alkanes, which it binds too weakly or not at all. In rev-vdW-DF2, 7 differences between them of over 0.2 eV (0.61 on average) were 25% off, and 100% had the right sign. So rev-vdW-DF2 missed our pass mark (0.2 eV and 25%, with differences under 50% off and 85% right in sign). Trends between faces are barely tested. No measured case had a halogen, a precursor or a large ligand, or was on Mo or a compound.", "A random 75 early fragments were searched again, about three times as hard and from another seed. In rev-vdW-DF2 that found a state over 0.1 eV lower (3% of a mean formation energy) in 6 of them, by at most 0.8 eV. The larger ones among them had had about 50 to 65 starts on PET-MAD, where later ones have 112."], "first_starts_that_became_something_else_on_PET-MAD": {"cyclo[CH(CH3)CH2N(CH3)2SiIO]* + 2 I*": 9, "cyclo[CH(CH3)CH2N(CH3)2SiI2O]* + I*": 6, "cyclo[CH(CH3)CH2N(CH3)2SiI3O]*": 4, "cyclo[CH(CH3)CH2N(CH3)2SiO]* + 3 I*": 1}, "adsorption_energy_eV": {"reaction": "SiI3OCH(CH2N(CH3)2)(CH3)(g) → SiI3OCH(CH2N(CH3)2)(CH3)*", "rev-vdW-DF2": -1.81, "r²SCAN+rVV10": -2.05, "optB88-vdW": -1.83, "signs": "agree"}, "formation_energy_eV": {"reaction": "5 CH4(g) + NH3(g) + H2O(g) + SiH4(g) + 3 HI(g) → SiI3OCH(CH2N(CH3)2)(CH3)* + 10 H2(g)", "r²SCAN+rVV10": 0.02, "optB88-vdW": -0.38, "signs": "differ, but only by RPBE's"}, "desorption": {"about": "Whole, by detailed balance with an ideal gas, assuming that every collision sticks with no barrier, on 15 sites a nm². It may react sooner. The adsorbate's atoms vibrate harmonically on a rigid slab, with imaginary modes and those under 50 cm⁻¹ raised to that, which understates the entropy of what is loosely bound.", "°C": [200, 300, 400], "rev-vdW-DF2_zero_point_change_on_adsorbing_eV": 0.04, "free_energy_of_adsorption_at_10_Pa_eV": {"rev-vdW-DF2": [-0.19, 0.13, 0.45], "r²SCAN+rVV10": [-0.43, -0.11, 0.21], "optB88-vdW": [-0.22, 0.1, 0.42]}, "log10_rate_constant_per_s": {"rev-vdW-DF2": [1.5, 4.6, 6.8], "r²SCAN+rVV10": [-1.1, 2.5, 5.0], "optB88-vdW": [1.2, 4.4, 6.6], "range": [2.6, 2.1, 1.8]}, "unbound_at_this_structure_or_too_weakly_bound_for_a_rate_in": ["RPBE"]}, "in_rev-vdW-DF2": {"bonded": "N to 1 Si; I to 1 Ni", "bonds_to_the_slab_Å": {"N10–Si(s)": [2.09], "I21–Ni(s)": [2.69]}, "own_bonds_Å": {"C1–C5": 1.52, "C5–C7": 1.53, "C7–N10": 1.51, "N10–C11": 1.49, "N10–C15": 1.49, "C5–O19": 1.44, "O19–Si20": 1.63, "Si20–I21": 2.54, "Si20–I22": 2.46, "Si20–I23": 2.47}, "bader_charge_e": -0.07, "bader_charges_e": {"C1": 0.01, "C5": 0.47, "C7": 0.26, "N10": -1.1, "C11": 0.26, "C15": 0.27, "O19": -1.38, "Si20": 1.96, "I21": -0.29, "I22": -0.44, "I23": -0.45}, "work_function_eV": {"clean": 5.02, "with_it": 4.16}, "d_band_centre_of_the_bonded_atoms_when_clean_eV": -1.76, "largest_move_of_a_slab_atom_Å": 0.51, "wavenumbers_cm-1": "9 23 25 29 35 50 67 72 84 89 100 113 141 168 175 217 232 242 265 301 316 338 347 375 393 421 454 496 520 673 796 876 899 942 977 1005 1049 1073 1082 1105 1137 1167 1204 1268 1280 1321 1353 1366 1385 1389 1414 1417 1419 1431 1435 1438 1442 2877 2900 2921 2938 2939 2951 3003 3011 3018 3019 3024 3032", "poses_and_their_eV_above_it_on_the_structures_mesh": [["N to 1 Si; I to 1 Ni", 0.0], ["N to 1 Si; I to 1 Ni", 0.07], ["N to 1 Si; I to 1 Ni", 0.09], ["N to 1 Ni; I to 1 Ni", 0.2]], "structure_Å": "C1 0.00 0.00 3.42; H2 -0.73 0.54 2.80; H3 -0.03 0.38 4.45; H4 -0.29 -1.06 3.43; C5 1.39 0.16 2.83; H6 1.41 -0.22 1.78; C7 1.79 1.63 2.86; H8 0.96 2.22 2.44; H9 1.92 1.92 3.92; N10 3.04 2.07 2.13; C11 3.35 3.45 2.61; H12 2.48 4.10 2.42; H13 3.58 3.42 3.69; H14 4.21 3.84 2.05; C15 4.20 1.20 2.48; H16 5.12 1.69 2.13; H17 4.25 1.06 3.56; H18 4.11 0.23 1.98; O19 2.36 -0.59 3.60; Si20 2.66 -2.14 3.98; I21 1.55 -3.86 2.48; I22 5.10 -2.43 3.78; I23 1.91 -2.54 6.30; Si(s) 2.61 2.22 0.09; Ni(s) 2.81 -3.75 0.11"}, "doubts": ["Some of these results are doubtful; see the notes after them."], "notes_on_the_results": {"doubts": ["It moves distant atoms of the slab by up to 0.45 Å, so its energy may include a change of the face itself."]}, "run_times": ["a search for a fragment's poses with the learned potential PET-MAD (143 atoms): 2,317 s on 16 vCPUs (Intel Xeon).", "relaxations with a learned potential, and not DFT (143 atoms): 38 s on one shared H100.", "rev-vdW-DF2 relaxation of a slab, 5 runs (120 to 143 atoms): 128 to 651 s each on 16 vCPUs (AMD EPYC, Intel Xeon).", "rev-vdW-DF2 single point on a slab, with a search for lower electronic states, 3 runs (120 to 143 atoms): 95 to 746 s each on 16 vCPUs (AMD EPYC, Intel Xeon).", "r²SCAN+rVV10 single point on a slab, with a search for lower electronic states, 2 runs (120 to 143 atoms): 472 to 1,040 s each on 16 vCPUs (Intel Xeon).", "optB88-vdW single point on a slab, with a search for lower electronic states, 2 runs (120 to 143 atoms): 124 to 179 s each on 16 vCPUs (AMD EPYC).", "RPBE single point on a slab, with a search for lower electronic states, 2 runs (120 to 143 atoms): 89 to 119 s each on 16 vCPUs (AMD EPYC, Intel Xeon).", "rev-vdW-DF2 force constants of an adsorbate by finite differences in the DFT code, 4 runs (143 atoms): 891 to 2,320 s each on 16 vCPUs (AMD EPYC, Intel Xeon)."]}